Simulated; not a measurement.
{"formula": "C6H10Cu4I4N8S2", "space_group": "P-1", "property": "one free layer's structure and bands, and the energy to peel it off the crystal", "method": {"name": "r²SCAN+rVV10, with HSE06 for the gap that is marked so", "program": "dft", "known_error": "In our tests its exfoliation energies lay within the wide scatter of measurements for three crystals and 35% under the one measurement for a fourth, the gaps of 11 monolayers were on average a fifth narrower than tunnelling spectra give on a substrate (which itself narrows them), and the ionisation energies of three dichalcogenides were within 0.15 eV of the usual values on a substrate, so that with the narrow gaps their affinities came out 0.4 to 0.6 eV too large, while wide-gap BN's ionisation energy was 1.5 eV too small. Those tests were all without HSE06."}, "notes": ["Here k is in the reciprocal vectors of the layer's cell.", "The layer's other figures leave out spin–orbit coupling.", "The shortest contact between the crystal's layers is H–H.", "The layer was relaxed with about 14 Å of vacuum between its images, keeping its symmetry, and wasn't tested for distortions or unstable vibrations. Its cell is converged to about 0.3% by its stress, with any steps made between relaxations in fixed cells.", "The space group and the ground state are the bulk crystal's, as are the sizes of the errors in the later notes, though their warnings about the method hold for the layer too.", "The remaining notes are on the crystal's structure and ground state.", "r²SCAN binds monovalent Cu in halides too weakly against divalent Cu and the metal, by 0.3 to 0.5 eV for each Cu atom in our tests against measurement. So it makes the real CuCl, CuBr and CuI unstable, and halides with less Cu too stable.", "r²SCAN+rVV10 puts Cu's and Ag's filled d levels too high, so such a compound's gap is typically 0.6 to 1.1 eV too narrow, and can close."], "caution": "Some of these results are doubtful; see the notes after them.", "structure": {"free_layer": {"layer_group_in_its_standard_setting": "p-1", "cell": {"a": 7.831, "b": 9.587, "gamma": 113.07}, "columns": ["element", "x", "y", "height_Å"], "atoms": [["Cu", 0.9545, 0.5869, -0.73], ["Cu", 0.3695, 0.5504, -0.44], ["Cu", 0.6305, 0.4496, 0.44], ["Cu", 0.0455, 0.4131, 0.73], ["C", 0.5363, 0.1191, -2.249], ["C", 0.2357, 0.9047, -1.616], ["C", 0.9455, 0.9583, -0.601], ["C", 0.0545, 0.0417, 0.601], ["C", 0.7642, 0.0953, 1.616], ["C", 0.4637, 0.881, 2.249], ["N", 0.4223, 0.97, -1.734], ["N", 0.4954, 0.8737, -1.298], ["N", 0.1935, 0.767, -1.106], ["N", 0.3573, 0.7529, -0.911], ["N", 0.6427, 0.2471, 0.911], ["N", 0.8065, 0.233, 1.106], ["N", 0.5046, 0.1263, 1.298], ["N", 0.5777, 0.03, 1.734], ["H", 0.5434, 0.1157, -3.336], ["H", 0.4749, 0.1983, -1.95], ["H", 0.6751, 0.154, -1.831], ["H", 0.84, 0.9998, -0.899], ["H", 0.877, 0.8363, -0.437], ["H", 0.123, 0.1637, 0.437], ["H", 0.16, 0.0002, 0.899], ["H", 0.3249, 0.846, 1.831], ["H", 0.5251, 0.8017, 1.95], ["H", 0.4566, 0.8843, 3.336], ["S", 0.0921, 0.9943, -2.082], ["S", 0.9079, 0.0057, 2.082], ["I", 0.6483, 0.5515, -1.979], ["I", 0.0677, 0.3829, -1.893], ["I", 0.9323, 0.6171, 1.893], ["I", 0.3517, 0.4485, 1.979]], "relaxed_in": "r²SCAN+rVV10"}, "bulk_crystal": {"cell": {"a": 7.854, "b": 8.137, "c": 9.02, "alpha": 111.48, "beta": 98.59, "gamma": 107.79}, "sites": [["Cu", "2i", 0.0302, 0.3476, 0.4561], ["Cu", "2i", 0.3758, 0.5871, 0.526], ["C", "2i", 0.0419, 0.9909, 0.076], ["C", "2i", 0.2677, 0.0414, 0.8169], ["C", "2i", 0.4184, 0.6919, 0.0044], ["N", "2i", 0.2149, 0.8605, 0.7051], ["N", "2i", 0.3738, 0.8284, 0.7012], ["N", "2i", 0.456, 0.1147, 0.8769], ["N", "2i", 0.4803, 0.0189, 0.1975], ["H", "2i", 0.1125, 0.129, 0.1857], ["H", "2i", 0.1425, 0.9238, 0.0563], ["H", "2i", 0.2863, 0.6948, 0.9508], ["H", "2i", 0.3935, 0.5997, 0.0681], ["H", "2i", 0.4816, 0.6399, 0.9067], ["S", "2i", 0.1329, 0.1722, 0.8758], ["I", "2i", 0.1046, 0.5512, 0.2808], ["I", "2i", 0.3134, 0.2676, 0.5488]], "relaxed_in": "r²SCAN+rVV10", "starting_structure": "a measured one from the Crystallography Open Database"}}, "values": {"exfoliation_energy_meV_per_Å2": 14.8, "exfoliation_energy_meV_per_atom": 30, "layer_band_gap_eV": 1.76, "layer_gap_is_direct": null, "layer_least_direct_gap_eV": 1.8, "layer_least_direct_gap_at": "k = (0, 0.5)", "layer_band_gap_hse06_eV": 2.9, "layer_band_gap_with_spin_orbit_eV": 1.72, "layer_ionisation_energy_eV": 4.48, "layer_electron_affinity_eV": 2.72, "layer_magnetic_order": "none", "layer_thickness_between_outermost_nuclei_Å": 6.67, "layer_strain_when_freed_percent": {"least": -1.0, "greatest": -0.1}, "layer_spacing_in_the_crystal_Å": 6.99, "shortest_contact_between_layers_Å": 2.5}, "ground_state": {"method": "r²SCAN+rVV10", "program": "dft", "energy_above_hull_meV_per_atom": 287, "magnetic_order": "none"}, "notes_on_the_results": {"notes": ["The layer's gap comes out indirect, with its valence top at k = (0, 0.5) and its conduction bottom at k = (0.5, −0.5), but by under 0.1 eV, too little for the method to settle.", "In HSE06, by the DFT code, at the same positions and without spin–orbit coupling, the layer's gap is 2.90 eV, direct or nearly so. The crystal's gap in HSE06 is 3.08 eV.", "In the DFT code's r²SCAN+rVV10, the layer's gap is 1.72 eV with spin–orbit coupling and 1.76 eV without."]}, "run_times": {"this_property": ["r²SCAN+rVV10 single point, 18 runs (34 atoms): from 9 s (36 k-points) to 15 s (9 k-points, cell with vacuum) on 16 vCPUs, summing to 3.3 min.", "r²SCAN+rVV10 relaxation in a fixed cell, 10 runs (34 atoms): from 17 s (9 k-points, cell with vacuum, 10 steps) to 41 s (9 k-points, cell with vacuum, 12 steps) on 16 vCPUs (AMD EPYC), summing to 5.1 min.", "r²SCAN+rVV10 single point with band energies, 4 runs (34 atoms, 9 k-points, cell with vacuum): from 34 s (bands at 43 k-points) to 46 s (bands at 56 k-points) on 16 vCPUs (AMD EPYC), summing to 2.8 min.", "HSE06 single point with band energies, 2 runs (34 atoms): 28 s (6 k-points, bands at 2 k-points, cell with vacuum) and 39 s (3×3×3 k-mesh, bands at 3 k-points) on 32 vCPUs (AMD EPYC).", "r²SCAN+rVV10+SOC single point with band energies (34 atoms, 6 k-points, bands at 13 k-points, cell with vacuum): 44 s on 16 vCPUs (AMD EPYC).", "Together these used 3.8 vCPU-hours."]}}